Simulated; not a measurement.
{"formula": "CaAgAuSi2", "space_group": "I-4m2", "property": "relaxed structure and formation energy", "method": {"name": "r²SCAN", "program": "our DFT code", "known_error": "On alloys and other crystals with few anions or none in our tests, it missed measured formation enthalpies by 0.05 eV per atom and volumes by 1.5% on average. Its competing phases and elements may have used any of our builds. Put on one zero, their energies agreed within 0.13 meV per atom in nine of ten, but about one magnetic run in fifty ended in another state."}, "notes": ["A learned potential took the relaxation's first steps, and DFT finished it. No distortion of lower symmetry was looked for, except any that an order of spins or orbitals brings, so the crystal may be unstable against one.", "The values with spin–orbit coupling rest on a further run, with no atom moved. All the others leave it out. In our tests on six compounds, our DFT code and VASP differed by 0.01 eV per atom on average in the coupling's effect on the formation energy.", "The hull is built from a list of measured and predicted phases of these elements, in the same method. Most of those were relaxed by a learned potential and then loosely by DFT, which in a few left the potential's cell as it was.", "In our tests the cohesive energies of 22 transition metals missed by 0.4 eV per atom on average, and a compound carries its elements' errors in proportion.", "The states at the Fermi level are averaged over about 0.1 eV.", "The formation energy is relative to fcc Ca, fcc Ag, fcc Au and diamond Si.", "Our list of phases has no other structure of this formula, so none was compared."], "values": {"formation_energy_eV_per_atom": -0.417, "energy_above_hull_meV_per_atom": 30, "cohesive_energy_eV_per_atom": 3.96, "band_gap_eV": 0.0, "states_at_fermi_level_per_eV_per_atom": 0.26, "unenhanced_sommerfeld_coefficient_mJ_per_K2_per_mol_of_atoms": 0.6, "density_g_per_cm3": 7.06, "volume_Å3_per_atom": 18.88, "magnetic_order": "none", "formation_energy_with_spin_orbit_eV_per_atom": -0.429, "band_gap_with_spin_orbit_eV": 0.0, "states_at_fermi_level_with_spin_orbit_per_eV_per_atom": 0.26, "dimensions_of_bonding": 3, "is_polar": false, "nearest_neighbours_Å": {"Si–Si": 2.3, "Ag–Si": 2.57, "Au–Si": 2.57, "Ca–Si": 3.24}, "neighbours": {"Ca": "8 Si at 3.24 Å, 4 Ag at 3.35 Å and 4 Au at 3.35 Å", "Ag": "4 Si at 2.57 Å, 4 Au at 3.03 Å and 4 Ca at 3.35 Å", "Au": "4 Si at 2.57 Å, 4 Ag at 3.03 Å and 4 Ca at 3.35 Å", "Si": "1 Si at 2.30 Å, 2 Ag at 2.57 Å, 2 Au at 2.57 Å and 4 Ca at 3.24 Å"}, "lowest_mixture_of_other_formulas": [{"formula": "CaAuSi", "space_group": "Imm2", "share_of_atoms": 0.6, "formation_energy_eV_per_atom": -0.744, "structure_is_from": "OQMD"}, {"formula": "Ag", "share_of_atoms": 0.2}, {"formula": "Si", "share_of_atoms": 0.2}], "energy_above_that_mixture_meV_per_atom": 30}, "structure": {"cell": {"a": 4.284, "c": 10.289}, "sites": [["Ca", "2a", 0, 0, 0], ["Ag", "2c", 0, 0.5, 0.25], ["Au", "2d", 0, 0.5, 0.75], ["Si", "4e", 0, 0, 0.3884]], "relaxed_in": "r²SCAN", "before_relaxation": {"source": "a calculated one from the Open Quantum Materials Database", "space_group": "I-4m2", "cell": {"a": 4.286, "c": 10.399}, "sites": [["Ca", "2a", 0, 0, 0], ["Ag", "2c", 0, 0.5, 0.25], ["Au", "2d", 0, 0.5, 0.75], ["Si", "4e", 0, 0, 0.3897]]}}, "notes_on_the_results": {"notes": ["No lower state came from starting with parallel spins."]}, "run_times": {"relaxation_and_ground_state": ["The learned potential PET-MAD, first guess at the structure, which DFT may not use (5 atoms): 10 s on 4 vCPUs (AMD EPYC).", "Our DFT code, r²SCAN single point, 5 runs (5 atoms): from 7 s (400 k-points, light settings) to 12 s (400 k-points, spin-polarised, light settings) on 4 vCPUs (AMD EPYC), summing to 46 s.", "Our DFT code, r²SCAN relaxation, 2 runs (5 atoms): 12 s (400 k-points, 4 steps) and 16 s (972 k-points, 5 steps) on 4 vCPUs (AMD EPYC).", "Our DFT code, r²SCAN single point with band energies (5 atoms, 512 k-points, bands at 199 k-points): 22 s on 4 vCPUs (AMD EPYC).", "Our DFT code, r²SCAN single point with density of states (5 atoms, 243 k-points, 1,944-point k-mesh for the density of states): 16 s on 4 vCPUs (AMD EPYC).", "Our DFT code, r²SCAN+SOC single point with density of states (5 atoms, 243 k-points, 1,944-point k-mesh for the density of states): 14 s on 16 vCPUs (AMD EPYC).", "Together these used 12 vCPU-minutes."]}}